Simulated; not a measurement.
{"material": "Al0.75Sc0.25N with Be on 6.25% of the cation sites and compensating vacancies on 2.08% of the N sites, stress-free", "wanted": "its permittivity, stiffness and piezoelectric constants", "series": ["Wurtzites with 3 Be on cation sites and 1 anion vacancy, in a cell of 48 formula units, stress-free: the host changes", "Al0.75Sc0.25N with 3 X on cation sites and 1 anion vacancy, in a cell of 48 formula units, stress-free: the element X changes", "Al0.75Sc0.25N with 3n Be on cation sites and n anion vacancies, in a cell of 48 formula units, stress-free: the number n changes"], "method": "Plane-wave PAW DFT in our DFT code, at 0 K, in a neutral periodic cell of 48 formula units, Al33Sc12Be3N47, with a smooth cutoff centred at 570 eV (510 in HSE06). Structures were searched with the learned potential PET-MAD, and relaxed on the forces of r²SCAN+rVV10. The cations are in one fixed quasi-random arrangement. Vacancies and guest anions are on the lowest sites that a search of the stress-free phase found. The cell's a and c are relaxed, and it keeps its hexagonal shape. Values in r²SCAN, PBEsol, LDA and HSE06 are each relaxed again in that functional, on its own lattice. Gaps are between the last filled and the first empty level on four k-points that include Γ, after a search for lower electronic states. Optical permittivities and Born charges are by perturbation theory, on k-points that our DFT code refines. The ions' harmonic response, the stiffness and the Berry phases are by finite differences on the k-point (¼, ¼, ¼), and in HSE06 on those four points.", "definitions": "Permittivities are relative and at fixed strain, stiffnesses are at fixed field, and piezoelectric constants are the proper ones. All are those of one domain, with no part from moving walls, hopping defects or a change of phase. Axis 3 is c, from a cation to the anion that it bonds along c, and the tensors are averaged about it. d33f = e33/C33 and e31f = e31 − e33·C13/C33 are a clamped film's, kt² = e33²/(e33² + ε₀·ε33·C33), and the sound speed is the longitudinal one at open circuit. The effective polar frequency is that at which one vibration with all the Born charges' strength would give the ions' part of the permittivity. The shifts are means along axis 3, for a field or a strain along it, and linearity is tested only there. Coordinations are Hoppe's effective ones.", "known_errors": ["Mean errors of r²SCAN+rVV10 against measurements at room temperature, with marks that were set beforehand: undoped wurtzites' stiffness, 5% on 15 values (mark 10%); undoped wurtzites' piezoelectric constants, 17% on 6 values (mark 20%); undoped wurtzites' static permittivity, 8% on 5 values (mark 15%); AlScN's stiffness, 5% on 14 values (mark 10%) and 8% on 6 changes with doping (mark 50%); AlScN's piezoelectric constants e, 10% on 11 values (mark 20%) and 22% on 2 changes with doping (mark 50%); AlScN's piezoelectric constants d, 13% on 7 values (mark 30%); d33 in wurtzite alloys other than AlScN, 57% on 4 values (mark 30%), which misses; their gain in d33, 37% on 6 changes with doping (mark 50%); AlN alloys' coupling, 36% on 7 values (mark 30%) and 65% on 2 changes with doping (mark 50%), which misses; AlN alloys' sound speed, 6% on 5 values (mark 7%) and 20% on 3 changes with doping (mark 50%); AlN alloys' static permittivity, 19% on 8 values (mark 20%); wurtzites' optical permittivity, 12% on 11 values (mark 10%) and 37% on 5 changes with doping (mark 50%), which misses.", "For AlN and its alloys alone, the sizes were off by these amounts: static permittivity −35 to +15% (9 values); constants e −13 to +24% (14 values); constants d −22 to +28% (9 values); coupling −4 to +94% (7 values); stiffness −16 to +14% (19 values); optical permittivity −6 to −3% (3 values).", "Most alloys' measured values are films' or resonators', and laboratories differ by up to about half, so that error may not all be the method's. Strained films, GaN's piezoelectric constants and hosts other than AlN, GaN and ZnO weren't checked against measurements.", "Against denser k-meshes, in three alloys, the semilocal permittivities, stiffnesses and e33 moved by 0.2% at most, and the shears' e by under 2%.", "In 8 polar cells VASP, along our DFT code's patterns of shifts, differed on average by 12.6% in the ions' part of ε33, 1.2% in e33 and 0.3% in C33.", "In 12 nitride alloys, the standard deviation between two or three quasi-random arrangements was 0 to 8% in e33, 1 to 12% in d33f and 0 to 5% in ε33."], "phases": {"wurtzite": {"static_permittivity_33": {"r²SCAN+rVV10": 11.77, "r²SCAN": 11.77, "PBEsol": 12.57, "LDA": 12.35, "HSE06": 11.61}, "static_permittivity_11": {"r²SCAN+rVV10": 9.55, "r²SCAN": 9.55, "PBEsol": 9.92, "LDA": 9.66, "HSE06": 9.3}, "optical_permittivity_33": {"r²SCAN+rVV10": 5.05, "r²SCAN": 5.01, "PBEsol": 5.54, "LDA": 5.48, "HSE06": 4.79}, "optical_permittivity_11": {"r²SCAN+rVV10": 4.8, "r²SCAN": 4.78, "PBEsol": 5.22, "LDA": 5.17, "HSE06": 4.58}, "e33_C_per_m2": {"r²SCAN+rVV10": 2.1, "r²SCAN": 2.02, "PBEsol": 2.19, "LDA": 2.3, "HSE06": 2.11}, "e31_C_per_m2": {"r²SCAN+rVV10": -0.58, "r²SCAN": -0.56, "PBEsol": -0.64, "LDA": -0.69, "HSE06": -0.58}, "e15_C_per_m2": {"r²SCAN+rVV10": -0.23, "r²SCAN": -0.22, "PBEsol": -0.27, "LDA": -0.29, "HSE06": -0.24}, "d33_pm_per_V": {"r²SCAN+rVV10": 13.8, "r²SCAN": 13.0, "PBEsol": 16.9, "LDA": 17.6, "HSE06": 14.0}, "d31_pm_per_V": {"r²SCAN+rVV10": -5.2, "r²SCAN": -4.9, "PBEsol": -6.3, "LDA": -6.6, "HSE06": -5.3}, "d15_pm_per_V": {"r²SCAN+rVV10": -2.5, "r²SCAN": -2.4, "PBEsol": -3.0, "LDA": -3.1, "HSE06": -2.5}, "d33f_pm_per_V": {"r²SCAN+rVV10": 8.65, "r²SCAN": 8.29, "PBEsol": 9.97, "LDA": 10.16, "HSE06": 8.76}, "e31f_C_per_m2": {"r²SCAN+rVV10": -1.61, "r²SCAN": -1.53, "PBEsol": -1.83, "LDA": -1.98, "HSE06": -1.63}, "thickness_coupling_kt2_percent": {"r²SCAN+rVV10": 14.8, "r²SCAN": 13.9, "PBEsol": 16.4, "LDA": 17.6, "HSE06": 15.2}, "C33_GPa": {"r²SCAN+rVV10": 242, "r²SCAN": 244, "PBEsol": 220, "LDA": 226, "HSE06": 241}, "C11_GPa": {"r²SCAN+rVV10": 296, "r²SCAN": 295, "PBEsol": 285, "LDA": 301, "HSE06": 298}, "C12_GPa": {"r²SCAN+rVV10": 131, "r²SCAN": 127, "PBEsol": 133, "LDA": 143, "HSE06": 129}, "C13_GPa": {"r²SCAN+rVV10": 119, "r²SCAN": 117, "PBEsol": 119, "LDA": 128, "HSE06": 120}, "C44_GPa": {"r²SCAN+rVV10": 94, "r²SCAN": 94, "PBEsol": 88, "LDA": 92, "HSE06": 96}, "sound_speed_along_c_km_per_s": {"r²SCAN+rVV10": 9.33, "r²SCAN": 9.33, "PBEsol": 8.97, "LDA": 9.05, "HSE06": 9.32}, "gap_eV": {"r²SCAN+rVV10": 2.55, "r²SCAN": 2.68, "PBEsol": 2.17, "LDA": 2.16, "HSE06": 3.53}, "lattice_constants_A": {"r²SCAN+rVV10": [3.214, 5.001], "r²SCAN": [3.218, 5.014], "PBEsol": [3.219, 4.994], "LDA": [3.194, 4.947], "HSE06": [3.217, 4.998]}, "what_explains_them_in_r²SCAN+rVV10": {"c_over_a": 1.556, "mean_u": 0.3904, "least_and_most_buckling_of_a_column_A": [0.16, 0.77], "volume_per_cation_site_A3": 22.37, "density_g_per_cm3": 3.271, "by_element": {"Al": {"coordination": 3.9, "bond_A": 1.895, "bader_charge_e": 2.49, "born_charge_11_33_e": [2.57, 2.72], "shift_against_N_pm_per_MV_per_cm": 0.24, "shift_against_N_pm_per_percent_of_strain": 0.96}, "Sc": {"coordination": 4.0, "bond_A": 2.074, "bader_charge_e": 1.89, "born_charge_11_33_e": [2.98, 3.19], "shift_against_N_pm_per_MV_per_cm": 0.41, "shift_against_N_pm_per_percent_of_strain": 2.25}, "Be": {"coordination": 3.0, "bond_A": 1.726, "bader_charge_e": 1.73, "born_charge_11_33_e": [1.87, 1.67], "shift_against_N_pm_per_MV_per_cm": 0.33, "shift_against_N_pm_per_percent_of_strain": 0.89}, "N": {"coordination": 3.7, "bond_A": 1.91, "bader_charge_e": -2.34, "born_charge_11_33_e": [-2.68, -2.83]}}, "largest_shear_stress_that_the_held_shape_leaves_GPa": 1.1, "vacancies'_and_guest_anions'_sites": [{"what": "anion vacancy", "bonded_sites": ["Al", "Al", "Be", "Be"], "nearest_dopant_A": 1.9}], "effective_polar_frequency_11_33_per_cm": [591, 522], "ions'_part_of_the_permittivity_33": {"linear": 6.72, "between fields of ±1 MV/cm": 6.72}, "with_the_ions_clamped": {"e33_C_per_m2": -0.5, "C33_GPa": 383}, "ions'_part_of_e33_C_per_m2": {"linear": 2.59, "between strains of ±0.5%": 2.6}}}}, "changes": {"from": "AlN with Sc on 25% of the cation sites, stress-free", "the wurtzite phase's static permittivity along c": {"r²SCAN+rVV10": -0.2, "r²SCAN": -0.21, "PBEsol": -0.23, "LDA": -0.23, "HSE06": -0.25, "methods_agree_on_the_sign": "yes"}, "the wurtzite phase's e33, in C/m²": {"r²SCAN+rVV10": -0.15, "r²SCAN": -0.15, "PBEsol": -0.17, "LDA": -0.19, "HSE06": -0.16, "methods_agree_on_the_sign": "yes"}, "the wurtzite phase's d33 with its plane clamped, in pm/V": {"r²SCAN+rVV10": -0.41, "r²SCAN": -0.37, "PBEsol": -0.58, "LDA": -0.68, "HSE06": -0.44, "methods_agree_on_the_sign": "yes"}, "the wurtzite phase's thickness coupling kt², in %": {"r²SCAN+rVV10": -1.3, "r²SCAN": -1.1, "PBEsol": -1.6, "LDA": -1.9, "HSE06": -1.4, "methods_agree_on_the_sign": "yes"}, "the wurtzite phase's C33, in GPa": {"r²SCAN+rVV10": -6, "r²SCAN": -7, "PBEsol": -4, "LDA": -4, "HSE06": -5, "methods_agree_on_the_sign": "yes"}}, "r²SCAN+rVV10_structure_of_the_wurtzite_phase": {"cell_A": [[9.643, 0.0, 0.0], [0.0, 11.134, 0.0], [0.0, 0.0, 10.002]], "fractional_positions": {"Al": "0.0006 0.9988 0.0010; 0.1650 0.2511 0.0034; 0.0033 0.1622 0.2548; 0.1621 0.4094 0.2502; 0.9931 0.0009 0.5041; 0.1557 0.2533 0.5021; 0.9939 0.1717 0.7492; 0.1546 0.4159 0.7480; 0.0306 0.5122 0.0100; 0.1555 0.9175 0.2587; 0.9976 0.5028 0.4973; 0.1530 0.7518 0.5031; 0.9874 0.6594 0.7443; 0.1583 0.9188 0.7460; 0.3320 0.1718 0.2627; 0.5044 0.4099 0.2550; 0.5108 0.2498 0.5009; 0.3342 0.4965 0.0070; 0.4980 0.7481 0.9991; 0.5072 0.9189 0.2590; 0.5106 0.7492 0.5056; 0.5049 0.9111 0.7450; 0.8400 0.2150 0.0139; 0.6680 0.1590 0.2601; 0.6752 0.9968 0.5066; 0.8359 0.2490 0.5036; 0.6802 0.1683 0.7448; 0.8344 0.7425 0.0047; 0.8384 0.9163 0.2537; 0.6762 0.5032 0.5048; 0.8343 0.7489 0.5002; 0.6781 0.6646 0.7574; 0.8403 0.9126 0.7491", "Sc": "0.1496 0.7538 0.9960; 0.3320 0.0011 0.0073; 0.5079 0.2589 0.0025; 0.3330 0.9946 0.4845; 0.3310 0.1659 0.7366; 0.5137 0.4216 0.7446; 0.3252 0.6715 0.2451; 0.3299 0.4958 0.4876; 0.3297 0.6686 0.7420; 0.6711 0.9901 0.9901; 0.8330 0.4165 0.2467; 0.6712 0.6691 0.2391", "Be": "0.9981 0.6899 0.2633; 0.8409 0.4195 0.6922; 0.6200 0.5258 0.0167", "N": "0.9993 0.0031 0.1918; 0.1651 0.2451 0.1947; 0.9975 0.1640 0.4431; 0.1470 0.4103 0.4360; 0.9962 0.0064 0.6933; 0.1487 0.2558 0.6898; 0.0030 0.1669 0.9426; 0.1669 0.4147 0.9423; 0.0101 0.4982 0.1861; 0.1470 0.7591 0.2012; 0.9961 0.6656 0.4391; 0.1453 0.9128 0.4459; 0.9951 0.4974 0.6884; 0.1438 0.7549 0.6972; 0.9798 0.6504 0.9327; 0.1571 0.9276 0.9346; 0.3318 0.0020 0.2270; 0.5035 0.2431 0.2115; 0.3317 0.1842 0.4555; 0.5208 0.4129 0.4465; 0.3332 0.9824 0.6942; 0.5181 0.2431 0.6903; 0.3272 0.1764 0.9456; 0.5022 0.4354 0.9496; 0.3331 0.4823 0.2032; 0.4973 0.7662 0.1864; 0.3316 0.6833 0.4606; 0.5211 0.9099 0.4467; 0.3197 0.4907 0.6917; 0.5191 0.7483 0.6944; 0.3330 0.6606 0.9608; 0.4962 0.9043 0.9327; 0.6702 0.9988 0.2003; 0.8344 0.2347 0.1933; 0.6733 0.1618 0.4489; 0.8348 0.4146 0.4537; 0.6737 0.9989 0.7006; 0.8367 0.2582 0.6922; 0.6832 0.1707 0.9341; 0.6542 0.4918 0.1756; 0.8516 0.7567 0.1924; 0.6701 0.6644 0.4470; 0.8349 0.9154 0.4455; 0.6945 0.5062 0.6920; 0.8332 0.7514 0.6916; 0.6645 0.6644 0.9543; 0.8513 0.9039 0.9391"}}, "run_times": ["one phase's search with PET-MAD, and its r²SCAN+rVV10 relaxations in our DFT code, 2 runs (95 atoms): 274 to 682 s each on 8 vCPUs (AMD EPYC).", "r²SCAN+rVV10 relaxations and responses to fields and strains, for 1 phase, in our DFT code (95 atoms): 1,030 s on 16 vCPUs (AMD EPYC).", "the phases relaxed again in r²SCAN, in our DFT code, with steps from PET-MAD (95 atoms): 53 s on 8 vCPUs (AMD EPYC).", "r²SCAN relaxations and responses to fields and strains, for 1 phase, in our DFT code (95 atoms): 542 s on 16 vCPUs (AMD EPYC).", "the phases relaxed again in PBEsol, in our DFT code, with steps from PET-MAD (95 atoms): 55 s on 8 vCPUs (AMD EPYC).", "PBEsol relaxations and responses to fields and strains, for 1 phase, in our DFT code (95 atoms): 463 s on 16 vCPUs (AMD EPYC).", "the phases relaxed again in LDA, in our DFT code, with steps from PET-MAD (95 atoms): 29 s on 8 vCPUs (AMD EPYC).", "LDA relaxations and responses to fields and strains, for 1 phase, in our DFT code (95 atoms): 321 s on 16 vCPUs (Intel Xeon).", "HSE06 relaxations and responses to fields and strains, for 1 phase, in our DFT code (95 atoms): 123 s on one H200."]}